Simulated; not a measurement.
{"series": "A free film of polar orthorhombic (Pca2₁) HfO2 with (001) faces, at its crystal's own lattice, bare", "what_changes": "the thickness", "about": "These values are gathered from the members' own records, and the series may have further members that aren't given here. A pair of members is compared in the methods that have both. The methods disagree on it if two put it in opposite orders, each by more than any stated margin, and it's otherwise too close to tell if one is within that margin. Signs are counted likewise. A percentage is null where the mean size is within the margin. Agreement between methods doesn't show that they're right.", "quantities": [{"quantity": "the film's energy over the compound's usual crystal, in meV per cation", "methods_and_checks": ["Single points, in VASP unless another code is named, on r²SCAN+rVV10 structures that the learned potential PET-MAD searched, at 0 K with static nuclei. One-shot HSE06 is HSE06's energy and levels on r²SCAN+rVV10's orbitals, without self-consistency. r²SCAN+rVV10's bare surface energies, as means over Wulff shapes, against 17 measured on oxides, nearly all by calorimetry on powders: 28% off on average (our mark is 25%), and 7 are too large in size; the changes between them are 79% off (mark 50%), and 37 of 49 go the right way. This missed our marks. The measurements disagree too: monoclinic ZrO2 has 3.45 J/m² by its heat of solution (Radha et al., 2009), and 1.93 by that of adsorbing water (Drazin and Castro, 2015). r²SCAN+rVV10's shifts of the outer atoms, against 18 from diffraction on TiO2, Al2O3, MgO and ZnO: 64% off on average (our mark is 40%), and 12 are too large in size; 16 of 18 have the right sign. This missed our marks. A search with twice the effort, from another seed, found a lower form, by over 0.02 J/m², in 0 of 40 bare films that keep their phase. The largest gain was 0.00 J/m², or 0% of their mean surface energy. The records give the forms so found, but a film with no such start may have missed as much."], "members": [{"member": "2 layers", "note": "It has left its phase, as it was cut.", "r²SCAN+rVV10": 1440.9, "r²SCAN": 1241.4, "PBEsol": 1185.6, "LDA": 1402.4, "one-shot HSE06": 1097.7, "HSE06": 1093.8}, {"member": "3 layers", "note": "A film that we count as having left this phase is 0.84 J/m² lower in r²SCAN+rVV10. Its faces have over 11 μC/cm² of uncancelled charge. Any faces with which it leaves its phase are passed over, so its faces needn't be those that it has at other thicknesses.", "r²SCAN+rVV10": 1513.2, "r²SCAN": 1390.4, "PBEsol": 1316.9, "LDA": 1439.0, "one-shot HSE06": 1312.6, "HSE06": 1309.5}, {"member": "4 layers", "note": "It has left its phase, as it was cut, and its middle fits the non-polar orthorhombic (Pbcn) crystal.", "r²SCAN+rVV10": 844.3, "r²SCAN": 729.2, "PBEsol": 726.2, "LDA": 872.5, "one-shot HSE06": 659.3, "HSE06": 658.4}, {"member": "5 layers", "note": "It has left its phase, as it was cut.", "r²SCAN+rVV10": 707.6, "r²SCAN": 619.3, "PBEsol": 598.1, "LDA": 697.6, "one-shot HSE06": 564.6, "HSE06": 562.8}, {"member": "6 layers", "note": "It has left its phase, as it was cut, and its middle fits the monoclinic (P2₁/c) crystal.", "r²SCAN+rVV10": 560.1, "r²SCAN": 489.5, "PBEsol": 468.2, "LDA": 542.2, "one-shot HSE06": 448.7, "HSE06": 447.5}, {"member": "7 layers", "note": "It has left its phase, as it was cut, and its middle fits the monoclinic (P2₁/c) crystal.", "r²SCAN+rVV10": 481.8, "r²SCAN": 421.8, "PBEsol": 402.9, "LDA": 465.1, "one-shot HSE06": 387.2, "HSE06": 386.2}, {"member": "8 layers", "note": "It has left its phase, as it was cut, and its middle fits the monoclinic (P2₁/c) crystal.", "r²SCAN+rVV10": 422.3, "r²SCAN": 370.0, "PBEsol": 353.1, "LDA": 407.3, "one-shot HSE06": 339.7, "HSE06": 338.8}, {"member": "12 layers", "note": "It has left its phase, as it was cut, and its middle fits the monoclinic (P2₁/c) crystal. DFT relaxed no start in that phase.", "r²SCAN+rVV10": 336.4, "r²SCAN": 298.4, "PBEsol": 287.1, "LDA": 329.0, "one-shot HSE06": 274.4}], "agreement": {"margin": 3.0, "all methods": {"on_each_member's_sign": {"agree": 8, "disagree": 0}, "on_each_pair's_order": {"agree": 28, "disagree": 0}}, "r²SCAN against r²SCAN+rVV10": {"on_each_member's_sign": {"agree": 8, "disagree": 0}, "on_each_pair's_order": {"agree": 28, "disagree": 0}, "mean_difference": -93.3, "mean_absolute_difference_as_percent_of_the_mean_size": 11.8, "mean_absolute_difference_in_changes_between_members_as_percent_of_their_mean_size": 11.4}, "PBEsol against r²SCAN+rVV10": {"on_each_member's_sign": {"agree": 8, "disagree": 0}, "on_each_pair's_order": {"agree": 28, "disagree": 0}, "mean_difference": -121.0, "mean_absolute_difference_as_percent_of_the_mean_size": 15.4, "mean_absolute_difference_in_changes_between_members_as_percent_of_their_mean_size": 15.2}, "LDA against r²SCAN+rVV10": {"on_each_member's_sign": {"agree": 8, "disagree": 0}, "on_each_pair's_order": {"agree": 28, "disagree": 0}, "mean_difference": -18.9, "mean_absolute_difference_as_percent_of_the_mean_size": 3.3, "mean_absolute_difference_in_changes_between_members_as_percent_of_their_mean_size": 6.2}, "one-shot HSE06 against r²SCAN+rVV10": {"on_each_member's_sign": {"agree": 8, "disagree": 0}, "on_each_pair's_order": {"agree": 28, "disagree": 0}, "mean_difference": -153.0, "mean_absolute_difference_as_percent_of_the_mean_size": 19.4, "mean_absolute_difference_in_changes_between_members_as_percent_of_their_mean_size": 19.6}, "HSE06 against r²SCAN+rVV10": {"on_each_member's_sign": {"agree": 7, "disagree": 0}, "on_each_pair's_order": {"agree": 21, "disagree": 0}, "mean_difference": -168.0, "mean_absolute_difference_as_percent_of_the_mean_size": 19.7, "mean_absolute_difference_in_changes_between_members_as_percent_of_their_mean_size": 19.7}}}, {"quantity": "the film's gap, in eV", "methods_and_checks": ["Single points, in VASP unless another code is named, on r²SCAN+rVV10 structures that the learned potential PET-MAD searched, at 0 K with static nuclei. One-shot HSE06 is HSE06's energy and levels on r²SCAN+rVV10's orbitals, without self-consistency. The crystals' ionisation energies in HSE06, one-shot or self-consistent, against 9 from photoemission on oxides and GaN: 7% off on average (our mark is 10%), and 3 are too large in size; the changes between them are 71% off (mark 50%), and 24 of 27 go the right way. This missed our marks. A search with twice the effort, from another seed, found a lower form, by over 0.02 J/m², in 0 of 40 bare films that keep their phase. The largest gain was 0.00 J/m², or 0% of their mean surface energy. The records give the forms so found, but a film with no such start may have missed as much. One-shot gaps are wider than self-consistent ones by 10% in TiO2, 32% in CeO2, and within 5% of them in our other compounds that had both."], "members": [{"member": "2 layers", "note": "It has left its phase, as it was cut.", "r²SCAN+rVV10": 4.8, "one-shot HSE06": 6.05, "HSE06": 5.94}, {"member": "3 layers", "note": "A film that we count as having left this phase is 0.84 J/m² lower in r²SCAN+rVV10. Its faces have over 11 μC/cm² of uncancelled charge. Any faces with which it leaves its phase are passed over, so its faces needn't be those that it has at other thicknesses.", "r²SCAN+rVV10": 2.2, "one-shot HSE06": 3.24, "HSE06": 3.02}, {"member": "4 layers", "note": "It has left its phase, as it was cut, and its middle fits the non-polar orthorhombic (Pbcn) crystal.", "r²SCAN+rVV10": 4.5, "one-shot HSE06": 5.76, "HSE06": 5.63}, {"member": "5 layers", "note": "It has left its phase, as it was cut.", "r²SCAN+rVV10": 4.18, "one-shot HSE06": 5.41, "HSE06": 5.28}, {"member": "6 layers", "note": "It has left its phase, as it was cut, and its middle fits the monoclinic (P2₁/c) crystal.", "r²SCAN+rVV10": 4.22, "one-shot HSE06": 5.43, "HSE06": 5.3}, {"member": "7 layers", "note": "It has left its phase, as it was cut, and its middle fits the monoclinic (P2₁/c) crystal.", "r²SCAN+rVV10": 4.22, "one-shot HSE06": 5.43, "HSE06": 5.3}, {"member": "8 layers", "note": "It has left its phase, as it was cut, and its middle fits the monoclinic (P2₁/c) crystal.", "r²SCAN+rVV10": 4.23, "one-shot HSE06": 5.43, "HSE06": 5.3}, {"member": "12 layers", "note": "It has left its phase, as it was cut, and its middle fits the monoclinic (P2₁/c) crystal. DFT relaxed no start in that phase.", "r²SCAN+rVV10": 4.21, "one-shot HSE06": 5.45}], "agreement": {"margin": 0.05, "all methods": {"on_each_member's_sign": {"agree": 8, "disagree": 0}, "on_each_pair's_order": {"agree": 18, "disagree": 0, "too_close_to_tell": 10}}, "one-shot HSE06 against r²SCAN+rVV10": {"on_each_member's_sign": {"agree": 8, "disagree": 0}, "on_each_pair's_order": {"agree": 18, "disagree": 0, "too_close_to_tell": 10}, "mean_difference": 1.21, "mean_absolute_difference_as_percent_of_the_mean_size": 29.6, "mean_absolute_difference_in_changes_between_members_as_percent_of_their_mean_size": 9.6}, "HSE06 against r²SCAN+rVV10": {"on_each_member's_sign": {"agree": 7, "disagree": 0}, "on_each_pair's_order": {"agree": 15, "disagree": 0, "too_close_to_tell": 6}, "mean_difference": 1.06, "mean_absolute_difference_as_percent_of_the_mean_size": 26.2, "mean_absolute_difference_in_changes_between_members_as_percent_of_their_mean_size": 13.0}}}, {"quantity": "the vacuum's level beside the polarisation's negative face, over that beside its positive one, in eV", "methods_and_checks": ["Single points, in VASP unless another code is named, on r²SCAN+rVV10 structures that the learned potential PET-MAD searched, at 0 K with static nuclei. One-shot HSE06 is HSE06's energy and levels on r²SCAN+rVV10's orbitals, without self-consistency. It hasn't been checked against measurements. A search with twice the effort, from another seed, found a lower form, by over 0.02 J/m², in 0 of 40 bare films that keep their phase. The largest gain was 0.00 J/m², or 0% of their mean surface energy. The records give the forms so found, but a film with no such start may have missed as much."], "members": [{"member": "2 layers", "note": "It has left its phase, as it was cut.", "r²SCAN+rVV10": 0.0, "r²SCAN": 0.0, "PBEsol": 0.0, "LDA": 0.0}, {"member": "3 layers", "note": "A film that we count as having left this phase is 0.84 J/m² lower in r²SCAN+rVV10. Its faces have over 11 μC/cm² of uncancelled charge. Any faces with which it leaves its phase are passed over, so its faces needn't be those that it has at other thicknesses.", "r²SCAN+rVV10": 2.63, "r²SCAN": 2.64, "PBEsol": 2.39, "LDA": 2.37}, {"member": "4 layers", "note": "It has left its phase, as it was cut, and its middle fits the non-polar orthorhombic (Pbcn) crystal.", "r²SCAN+rVV10": 0.0, "r²SCAN": 0.0, "PBEsol": 0.0, "LDA": 0.0}, {"member": "5 layers", "note": "It has left its phase, as it was cut.", "r²SCAN+rVV10": 0.02, "r²SCAN": 0.02, "PBEsol": 0.02, "LDA": 0.02}, {"member": "6 layers", "note": "It has left its phase, as it was cut, and its middle fits the monoclinic (P2₁/c) crystal.", "r²SCAN+rVV10": 0.0, "r²SCAN": 0.0, "PBEsol": 0.0, "LDA": 0.0}, {"member": "7 layers", "note": "It has left its phase, as it was cut, and its middle fits the monoclinic (P2₁/c) crystal.", "r²SCAN+rVV10": -0.01, "r²SCAN": -0.01, "PBEsol": -0.01, "LDA": -0.01}, {"member": "8 layers", "note": "It has left its phase, as it was cut, and its middle fits the monoclinic (P2₁/c) crystal.", "r²SCAN+rVV10": 0.0, "r²SCAN": 0.0, "PBEsol": 0.0, "LDA": 0.0}, {"member": "12 layers", "note": "It has left its phase, as it was cut, and its middle fits the monoclinic (P2₁/c) crystal. DFT relaxed no start in that phase.", "r²SCAN+rVV10": -0.02, "r²SCAN": -0.02, "PBEsol": -0.01, "LDA": -0.01}], "agreement": {"margin": 0.05, "all methods": {"on_each_member's_sign": {"agree": 1, "disagree": 0, "too_close_to_tell": 7}, "on_each_pair's_order": {"agree": 7, "disagree": 0, "too_close_to_tell": 21}}, "r²SCAN against r²SCAN+rVV10": {"on_each_member's_sign": {"agree": 1, "disagree": 0, "too_close_to_tell": 7}, "on_each_pair's_order": {"agree": 7, "disagree": 0, "too_close_to_tell": 21}, "mean_difference": 0.00125, "mean_absolute_difference_as_percent_of_the_mean_size": 0.4, "mean_absolute_difference_in_changes_between_members_as_percent_of_their_mean_size": 0.4}, "PBEsol against r²SCAN+rVV10": {"on_each_member's_sign": {"agree": 1, "disagree": 0, "too_close_to_tell": 7}, "on_each_pair's_order": {"agree": 7, "disagree": 0, "too_close_to_tell": 21}, "mean_difference": -0.0287, "mean_absolute_difference_as_percent_of_the_mean_size": 9.3, "mean_absolute_difference_in_changes_between_members_as_percent_of_their_mean_size": 9.4}, "LDA against r²SCAN+rVV10": {"on_each_member's_sign": {"agree": 1, "disagree": 0, "too_close_to_tell": 7}, "on_each_pair's_order": {"agree": 7, "disagree": 0, "too_close_to_tell": 21}, "mean_difference": -0.0312, "mean_absolute_difference_as_percent_of_the_mean_size": 10.1, "mean_absolute_difference_in_changes_between_members_as_percent_of_their_mean_size": 10.1}}}]}